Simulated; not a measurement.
{"formula": "KCN", "space_group": "Pmmn", "property": "the elastic constants, and the bulk, shear and Young's moduli", "method": {"name": "small strains, starting from the crystal as relaxed in revPBE+D3", "program": "our DFT code", "run_in": "revPBE+D3", "as_run": ["Our DFT code strained the relaxed crystal, in revPBE+D3."], "by_quantity": ["bulk modulus: revPBE+D3, Hill's mean", "elastic constant C₁₁, elastic constant C₁₂, elastic constant C₁₃, elastic constant C₃₃, elastic constant C₄₄, elastic constant C₆₆: revPBE+D3; in the model cell's axes, which needn't be the real crystal's"], "in_general": "The cell is strained slightly along each independent direction, its atoms are relaxed, and the elastic constants are read from the stresses, in the ground state's own method and magnetic order. The moduli are Hill's means for a dense polycrystal at 0 K. They say how a perfect crystal gives at first, and nothing of when it yields or breaks. Our DFT code, VASP or ABINIT gives the forces and stresses, and our own scripts fit the constants to them. Outside our DFT code they also relax the atoms, and they correct VASP's stress for its cutoff.", "caveats": ["At room temperature it is cubic, with its CN ions oriented at random. This is the ordered orthorhombic form that it takes when cold."]}, "notes": ["Our DFT code strained the relaxed crystal, in revPBE+D3."], "caution": "Some of these results are doubtful; see the notes after them.", "values": {"bulk_modulus_in_GPa": 15, "shear_modulus_in_GPa": 5, "Young's_modulus_in_GPa": 14}, "structure": {"origin_choice": 2, "cell": {"a": 4.216, "b": 6.206, "c": 5.352}, "sites": [["K", "2a", 0.25, 0.25, 0.2301], ["C", "2b", 0.25, 0.75, 0.359], ["N", "2b", 0.25, 0.75, 0.1386]], "relaxed_in": "revPBE+D3", "starting_structure": "a calculated one from the Materials Cloud three-dimensional crystals database, as copied in the data set Massive Atomic Diversity"}, "notes_on_the_results": {"notes": ["Elastic constants in GPa (atoms relaxed under strains of about 1%, x along a and y in the plane of a and b): C₁₁ = 24.4, C₁₂ = 2.3, C₁₃ = 17.7, C₂₂ = 29.8, C₂₃ = 4.6, C₃₃ = 37.2, C₄₄ = 2.3, C₅₅ = 4.4, C₆₆ = 3.6.", "A polycrystal, by Hill's mean: bulk modulus 14.9 GPa, shear modulus 5.4 GPa, Young's modulus 14.5 GPa, Poisson's ratio 0.34. The crystal is so anisotropic that the mean is only a rough guide, since Reuss's and Voigt's bounds put the shear modulus between 4.3 and 6.5 GPa."]}, "run_times": {"this_calculation": ["Our DFT code, revPBE+D3 relaxation in a fixed cell for the elastic constants, 7 runs (6 atoms, 120 k-points): from 3 s (2 steps) to 20 s (6 steps) on 4 vCPUs, summing to 87 s."]}}